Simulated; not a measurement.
{"formula": "Ca2InIrO6", "space_group": "P2_1/c", "property": "magnetic ground state among collinear orders", "method": {"name": "r²SCAN", "program": "dft", "known_error": "On insulators without a U in our tests, it told rightly whether a magnet has a net moment or is an antiferromagnet in 124 of 135, missed measured ordered moments by 0.4 μB on average, and gave an order to 9 of 22 that really have none. Its competing phases and elements may have used one too. Put on one zero, their energies agreed within 0.13 meV per atom in nine of ten, but about one magnetic run in fifty ended in another state."}, "notes": ["The moments are spins alone, and a site's is that within a sphere whose radius is about 0.4 of its atom's shortest bond. That holds only a third to three quarters of a 4d or 5d ion's spin.", "A label such as O1 counts that element's sites, in the structure's order.", "The values with spin–orbit coupling rest on a further run, with no atom moved and the spins started along c. All the others leave it out.", "The magnetic orders were compared without spin–orbit coupling, which is strong on Ir, and can change which is lowest."], "caution": "Some of these results are doubtful; see the notes after them.", "structure": {"cell": {"a": 5.457, "b": 5.712, "c": 9.507, "beta": 124.29}, "sites": [["Ca", "4e", 0.2641, 0.0592, 0.7499], ["In", "2a", 0, 0, 0], ["Ir", "2d", 0.5, 0, 0.5], ["O", "4e", 0.1519, 0.0471, 0.2603], ["O", "4e", 0.2625, 0.6846, 0.0497], ["O", "4e", 0.3773, 0.2098, 0.0622]], "relaxed_in": "r²SCAN", "starting_structure": "a calculated one from the Alexandria database"}, "values": {"magnetic_order": "antiferromagnetic", "kind_of_order_is_decided_in_this_method": true, "net_moment_μB_per_formula_unit": 0.0, "site_moments_μB": {"Ir": [0.82, -0.82], "O1": [0.06, -0.06], "O2": [0.18, -0.18], "O3": [0.05, -0.05]}, "with_spin_orbit": {"sizes_of_spin_moments_μB": {"Ir": 0.71, "O": {"from": 0.04, "to": 0.16}}}, "without_it_on_the_same_k_points": {"sizes_of_spin_moments_μB": {"Ir": 0.82, "O": {"from": 0.05, "to": 0.18}}}, "list_of_orders": [{"order": "spins opposed in all of the Ir–Ir pairs at 5.45 Å, all at 5.54 Å and none at 5.72 Å", "energy_meV_per_magnetic_atom": -11.2}, {"order": "the ground state's order (spins opposed in all of the Ir–Ir pairs at 5.45 Å, half at 5.54 Å and all at 5.72 Å)", "energy_meV_per_magnetic_atom": -11.1}, {"order": "spins opposed in all of the Ir–Ir pairs at 5.45 Å, half at 5.54 Å and none at 5.72 Å", "energy_meV_per_magnetic_atom": -9.5}, {"order": "spins opposed in all of the Ir–Ir pairs at 5.45 Å, none at 5.54 Å and none at 5.72 Å", "energy_meV_per_magnetic_atom": -8.9}, {"order": "parallel spins", "energy_meV_per_magnetic_atom": 0}]}, "ground_state": {"method": "r²SCAN", "program": "dft", "energy_above_hull_meV_per_atom": 36}, "notes_on_the_results": {"notes": ["By their coarse meshes of k-points, the list's energies can be several meV off.", "Spins are opposed in all of the Ir–Ir pairs at 5.46 Å and in half at 5.55 Å. The spins form alternating (1 1 −1) layers, 3.9 Å apart.", "This is the lowest state found from nine collinear starts. The list's distances and energies, per Ir, are from rougher runs with fewer k-points, on the structure relaxed from parallel spins. With the two compared states relaxed and with the full k-points, this state lies 11.5 meV per Ir below parallel spins. The order that is lowest in the list has no final run to set against this one, so the pattern of the opposed spins is in doubt. The list leaves out further states, from −8.2 up.", "The ground state's band edges weren't searched for again with spin–orbit coupling, so its gap with that may be too wide.", "Without a U, the gap in r²SCAN of a compound with moments on an open d shell can be several times too narrow.", "By the formula's charges, its Ir has four 5d electrons, and in an octahedron spin–orbit coupling usually leaves such an ion with no moment (J = 0). So the real crystal may well have no moments on Ir, and no order of them. In our tests K₂OsBr₆ and Ba₂YIrO₆ kept their moments even with the coupling, though both are really non-magnetic (Warzanowski et al., doi:10.1103/PhysRevB.108.125120, 2023; and Hammerath et al., arXiv:1707.06027, 2017)."]}}